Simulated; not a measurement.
{"formula": "SiP2O7", "space_group": "P6_3/m", "property": "point defect", "of": {"defect": "interstitial H"}, "method": {"name": "r²SCAN supercell at one k-point, searched from several starting structures in PBEsol, corrected for its size, and set against HSE06's band edges", "program": "VASP 6.6.1, with our DFT code for the band edges and the permittivity, and pydefect 0.10.1 for the correction", "known_error": "Hydrogen's levels were 0.07 eV from measured ones on average in eight semiconductors, though in wide gaps it came out deep where a shallow state is also seen; formation energies were 0.5 eV off for Schottky and Frenkel pairs, nearly all in halides, and a like calculation of neutral oxygen vacancies was 0.8 eV off."}, "notes": ["Charges from +1 to −1 were calculated, in a supercell of 80 atoms whose images lie 9.4 Å apart. There, at one mean-value k-point, away from Γ, VASP relaxed eleven defect structures with PBEsol, and then, with r²SCAN, the best at each charge that the defect held. A relaxation stops, often at its first step in the second functional, once it is predicted to gain under 4 meV more in the first or 8 meV in the second, and that gain is counted. One that runs out of steps may have up to 50 meV left. The size correction (after Kumagai and Oba) uses a static permittivity of 5.6 to 6.1 by axis.", "Only its likeliest places were calculated, so a lower one may have been missed. Only the nearest neighbours are listed, so longer bonds may be left out. HSE06 often makes so wide a gap too narrow, by a few tenths of an eV or, in the widest, by over 2 eV, so levels may lie further from one edge or both than is given, and one just inside the true gap may be missed. The edges' error also passes into the formation energies of charged states, and of those with a shallow or localised carrier.", "The remaining notes are on the crystal's structure and ground state.", "A real form can lie above another if it is made at high pressure or temperature. DFT can also misrank two forms, as r²SCAN puts rutile above anatase, and hcp Co above bcc.", "The gap in r²SCAN is typically 20 to 30% too narrow, by our tests."], "structure": {"cell": {"a": 4.718, "c": 12.032}, "sites": [["Si", "2b", 0, 0, 0], ["P", "4f", "1/3", "2/3", 0.12], ["O", "2c", "1/3", "2/3", 0.25], ["O", "12i", 0.0637, 0.3298, 0.086]], "relaxed_in": "r²SCAN", "starting_structure": "a measured one from the Crystallography Open Database"}, "values": {"host_band_gap_eV": 8.19, "stable_charges": [1, -1], "transition_levels": [{"charges": "+1/-1", "above_valence_band_eV": 4.68, "below_conduction_band_eV": 3.51}], "formation_energy_with_fermi_level_at_valence_band_top_eV": {"+1": -1.94, "0": 3.07, "-1": 7.42}, "formation_energy_with_fermi_level_in_mid_gap_eV": 2.16, "growth_for_these_energies": {"favours_the_defect": "most", "chemical_potentials_from_elements_at_0_K_eV": {"H": -0.71}, "in_equilibrium_with": ["H₂ gas at 1000 K and 1 bar"]}, "capture_of_a_carrier": {"charge_before": -1, "captures": "hole", "zero_phonon_line_eV": 4.34, "relaxation_energy_eV": 2.74, "mean_phonon_energy_meV": null, "huang_rhys_factor": null, "classical_barrier_to_nonradiative_capture_eV": null, "emission_peak_if_radiative_eV": 1.61, "emission_width_at_300_K_eV": 1.03}}, "ground_state": {"method": "r²SCAN", "program": "our DFT code", "energy_above_hull_meV_per_atom": 6, "magnetic_order": "none"}, "notes_on_the_results": {"notes": ["Aligned by the mean electrostatic potential, HSE06's valence-band top lies 0.90 eV below r²SCAN's, and its conduction-band bottom 0.32 eV above r²SCAN's, whose gap is 6.96 eV with the supercell's settings. Unless it is said below, a deep level stays put while those edges move, so its depth changes by that edge's shift.", "The level (+1/−1) takes more than one electron at once (negative U), and there the charge 0 lies 0.33 eV higher.", "At a charge of +1, it has 1 O at 0.98 Å. At a charge of −1, it has 1 P at 1.42 Å.", "At a charge of −1 the defect can capture a hole from the valence-band top, which frees 4.34 eV. The atoms then rearrange, by 5.1 amu^½ Å in mass-weighted distance, and give 2.74 eV to phonons, so the emission peaks at 1.61 eV. Of that relaxation, 0.38 eV is the correction for the cell's size, mostly for the ions' polarisation beyond it. The motion and its forces are only those within the cell. An atom moves by 1.5 Å or more, so that distance is too long if a like site lies nearer. By the forces that set off that motion, the phonons' mean energy is 54 meV, and so the Huang–Rhys factor is 50. That makes the band 0.91 eV wide at half its height in the cold, and 1.03 eV at 300 K. The two states' parabolas cross 0.24 eV up, which is the classical barrier to capture without light. Any error in HSE06's gap passes into these energies. This capture is at the level (0/−1), 4.34 eV above the valence-band top and 3.84 eV below the conduction-band bottom. That isn't among the levels above, since the state at a charge of 0 misses being stable by 0.33 eV where it comes nearest. In that state, with one unpaired electron and 85% of the atoms' spin on one H, it has 9 O at 2.64 to 2.85 Å and 5 P at 3.09 to 3.19 Å. One pair of parabolas doesn't describe so long a move, so the phonons' energy, the Huang–Rhys factor and the barrier can't be trusted. The hole is taken from its band's edge, though by this method it first traps itself in this crystal, by 0.84 eV, which would lower the zero-phonon line by as much. In our tests in GaN, this method's emission peaks were 0.15 to 0.9 eV too low.", "H₂ is taken as no richer than at 1000 K and 1 bar, and all else is at 0 K. Steam and hydrogen's other gaseous compounds are counted only as solids at 0 K, so in a crystal that hydrogen reduces easily the true formation energy is higher. With the Fermi level less than 1.94 eV above the valence-band top, or less than 0.77 eV below the conduction-band bottom, its energy is below zero, so it would form until it had pushed the Fermi level back.", "The remaining notes are on the crystal's structure and ground state.", "The crystal's relaxation began in space group P6_3 with 20 atoms in the primitive cell, and ended within 0.03 Å of the higher symmetry of space group P6_3/m.", "The crystal lies 6 meV per atom above another structure of this formula, a measured one (COD 8103663) in space group P2_1/c."]}, "run_times": {"this_property": ["Our DFT code, r²SCAN single point (20 atoms, 50 k-points): 8 s on 4 vCPUs (AMD EPYC).", "Our DFT code, HSE06 single point with band energies (20 atoms, 32 k-points, bands at 1 k-point): 27 s on 16 vCPUs (AMD EPYC).", "Our DFT code, r²SCAN single point with band energies (20 atoms, 108 k-points, bands at 4 k-points): 10 s on 4 vCPUs (AMD EPYC).", "Our DFT code, r²SCAN DFPT Γ-point phonons, permittivity and Born charges with their ground state (20 atoms, 50 k-points, further k-points of its own for the field's response): 24 s on 16 vCPUs (AMD EPYC).", "pydefect, finite-size charge corrections, 12 runs: 2 to 4 s each on 4 vCPUs (AMD EPYC), summing to 33 s.", "Its runs, timed or not, include those on the perfect crystal, and any on an element, but not those behind its hull of competing phases."]}}